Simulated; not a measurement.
{"formula": "Cd4BeSe5", "space_group": "I-4", "property": "point defect", "of": {"defect": "In on Cd's site"}, "method": {"name": "DD-RSH-CAM supercell at one k-point, with the atoms held where r²SCAN+rVV10 left them after a search in PBEsol, and corrected for its size", "program": "VASP 6.6.1, with our DFT code for the band gap and the permittivities, and pydefect 0.10.1 for the correction", "known_error": "Seventeen donors' levels were 0.19 eV from measured ones on average, but the six deeper than 0.1 eV were 0.4 off and the worst 1.7."}, "notes": ["Charges from +1 to −1 were calculated, in a supercell of 50 atoms whose images lie 11.0 Å apart. There, at one mean-value k-point, away from Γ, VASP relaxed eleven defect structures with PBEsol, and then, with r²SCAN+rVV10, the best at each charge that the defect held. A relaxation stops, often at its first step in the second functional, once it is predicted to gain under 4 meV more in the first or 8 meV in the second, and that gain is counted. One that runs out of steps may have up to 50 meV left. The size correction (after Kumagai and Oba) uses a static permittivity of 9.7 to 9.8 by axis.", "Only the nearest neighbours are listed, so longer bonds may be left out.", "A shallow level's depth isn't the hybrid's own, since the model takes its mass and permittivity from the study in r²SCAN.", "The remaining notes are on the crystal's structure and ground state.", "The gap in r²SCAN+rVV10 is typically 20 to 30% too narrow, by our tests."], "structure": {"cell": {"a": 9.291, "c": 5.929}, "sites": [["Cd", "8g", 0.1036, 0.2903, 0.4995], ["Be", "2a", 0, 0, 0], ["Se", "2c", 0, 0.5, 0.25], ["Se", "8g", 0.085, 0.8198, 0.7844]], "relaxed_in": "r²SCAN+rVV10", "starting_structure": "a calculated one, made by putting other elements into a structure from the Materials Project or the Crystallography Open Database and relaxing it with the learned potential PET-OMat"}, "values": {"host_band_gap_eV": 2.44, "stable_charges": [1, 0], "transition_levels": [{"charges": "+1/0", "above_valence_band_eV": 2.42, "below_conduction_band_eV": 0.02, "kind": "shallow donor"}]}, "ground_state": {"method": "r²SCAN+rVV10", "program": "our DFT code", "energy_above_hull_meV_per_atom": 15, "magnetic_order": "none"}, "notes_on_the_results": {"notes": ["VASP then ran DD-RSH-CAM on three of the defect's structures and on the perfect cell, with the atoms held. Those are the states that were stable in r²SCAN or might become so, and the hybrid hasn't tested any other charge. The valence-band top is the perfect cell's highest level, moved by r²SCAN's step from its k-point to the true top, and the gap of 2.4 eV is DD-RSH-CAM's by our DFT code. DD-RSH-CAM's share of exact exchange falls from 100% at short range to 16% at long range, which is the inverse of the crystal's electronic permittivity, and is half way between at 0.4 Å.", "As the Fermi level rises through the gap, the defect's charge goes from +1 to 0. (+1/0) is shallow: no deeper state of its electron was found, and a hydrogen-like model with a calculated band mass of 0.14 free-electron masses binds it by roughly 0.02 eV. No negative state was found to be stable in the gap (though the crossing (+1/−1) lies only 0.29 eV inside the conduction band).", "Counting from the valence-band top, the study from r²SCAN+rVV10's energies, in HSE06's gap of 2.0 eV, has (+1/0) shallow, about 0.02 eV from the conduction-band bottom by a hydrogen-like model.", "At a charge of +1, it has 4 Se at 2.57 to 2.60 Å, where Cd had 4 Se at 2.64 Å."]}, "run_times": {"this_property": ["Our DFT code, r²SCAN DFPT permittivity and Born charges with their ground state (10 atoms, 96 k-points, 8×8×8 k-mesh for the density and further k-points of its own for the field's response): 92 s on 16 vCPUs (AMD EPYC).", "Our DFT code, RPA@r²SCAN dielectric matrix at one q-point with its ground state (10 atoms, 3 k-points, 1,068 empty bands, 150 eV screening cutoff): 36 s on 16 vCPUs (AMD EPYC).", "Our DFT code, DD-RSH-CAM single point (10 atoms, 81 k-points): 1.8 min on 16 vCPUs (AMD EPYC).", "Our DFT code, r²SCAN single point, 2 runs (10 atoms): 8 s (32 k-points) and 23 s (160 k-points) on 4 vCPUs (AMD EPYC).", "Our DFT code, r²SCAN single point with band energies, 2 runs (10 atoms, 32 k-points): 9 s (bands at 3 k-points) and 19 s (bands at 42 k-points) on 4 vCPUs (AMD EPYC).", "Our DFT code, HSE06 single point (10 atoms, 45 k-points): 55 s on 16 vCPUs (AMD EPYC).", "Our DFT code, r²SCAN single point with band energies (10 atoms, 5×5×5 k-mesh, bands at 4 k-points): 18 s on 4 vCPUs (AMD EPYC).", "Our DFT code, r²SCAN DFPT Γ-point phonons, permittivity and Born charges with their ground state (10 atoms, 81 k-points, 192-point k-mesh for the density and further k-points of its own for the field's response): 1.8 min on 16 vCPUs (AMD EPYC).", "pydefect, finite-size charge corrections, 18 runs: 2 to 4 s each on 4 vCPUs (AMD EPYC), summing to 51 s.", "Its runs, timed or not, include those on the perfect crystal, and the semilocal search for the defect's structures."]}}